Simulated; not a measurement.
{"formula": "SrAg2SiS4", "space_group": "I222", "property": "point defect", "of": {"defect": "Si vacancy"}, "method": {"name": "HSE06 supercell at one k-point, with the atoms held where r²SCAN left them after a search in PBEsol, and corrected for its size", "program": "VASP 6.6.1, with our DFT code for the band gap and the permittivities, and pydefect 0.10.1 for the correction"}, "notes": ["Charges from +2 to −4 were calculated, in a supercell of 48 atoms whose images lie 10.2 Å apart. There, at one mean-value k-point, away from Γ, VASP relaxed 31 defect structures with PBEsol, and then, with r²SCAN, the best at each charge that the defect held. A relaxation stops, often at its first step in the second functional, once it is predicted to gain under 4 meV more in the first or 8 meV in the second, and that gain is counted. One that runs out of steps may have up to 50 meV left. The size correction (after Kumagai and Oba) uses a static permittivity of 10.4 to 14.7 by axis.", "VASP then ran HSE06 on six of the defect's structures and on the perfect cell, with the atoms held. Those are the states that were stable in r²SCAN or might become so, and the hybrid hasn't tested any other charge. The valence-band top is the perfect cell's highest level, moved by r²SCAN's step from its k-point to the true top, and the gap of 1.7 eV is HSE06's by our DFT code.", "At a charge of −2 or above, the vacancy's holes can bond the anions around it in many ways. So further starting structures brought those anions together, or moved one towards the empty site. The most promising new structures, if any, were also relaxed in r²SCAN, and count where it finds them clearly lower. A still lower one isn't ruled out.", "Only the nearest neighbours are listed, so longer bonds may be left out.", "The remaining notes are on the crystal's structure and ground state.", "r²SCAN puts Cu's and Ag's filled d levels too high, so such a compound's gap is typically 0.6 to 1.1 eV too narrow, and can close."], "values": {"host_band_gap_eV": 1.71, "stable_charges": [0, -2, -4], "transition_levels": [{"charges": "0/-2", "above_valence_band_eV": 0.42, "below_conduction_band_eV": 1.29}, {"charges": "-2/-4", "above_valence_band_eV": 1.11, "below_conduction_band_eV": 0.59}]}, "structure": {"cell": {"a": 6.747, "b": 6.841, "c": 7.626}, "sites": [["Ag", "4i", 0, 0, 0.2966], ["Sr", "2b", 0.5, 0, 0], ["Si", "2d", 0, 0.5, 0], ["S", "8k", 0.1827, 0.3164, 0.8422]], "relaxed_in": "r²SCAN", "starting_structure": "a calculated one, made by putting other elements into a structure from the Materials Project or the Crystallography Open Database and relaxing it with the learned potential PET-OMat"}, "ground_state": {"method": "r²SCAN", "program": "our DFT code", "energy_above_hull_meV_per_atom": 0, "magnetic_order": "none"}, "notes_on_the_results": {"notes": ["As the Fermi level rises through the gap, the defect's charge goes from 0 to −2, then −4. (0/−2) lies 0.42 eV above the valence-band top and 1.29 eV below the conduction-band bottom. It takes more than one electron at once (negative U), and there the charge −1 lies 0.26 eV higher by a hydrogen-like estimate. (−2/−4) lies 1.11 eV above the valence-band top and 0.59 eV below the conduction-band bottom. It takes more than one electron at once (negative U), and there the charge −3 lies 0.42 eV higher. No positive state was found to be stable in the gap (though the crossing (+1/0) lies only 0.25 eV inside the valence band).", "Counting from the valence-band top, the study from r²SCAN's energies, in the same gap, has (0/−2) at 0.32 eV; (−2/−4) at 1.01 eV.", "At a charge of −4, its 4 nearest S (at first 2.13 Å away) move about 0.15 Å outwards. At a charge of −2, one Ag atom nearby moves 1.0 Å towards the site, and then has 5 S at 2.58 to 3.09 Å and 1 Ag at 2.88 Å, while one other Ag atom moves 0.5 Å, and two S have formed a bond of 2.12 Å. At a charge of 0, one S atom nearby moves 1.1 Å towards the site, and then has 2 S at 2.08 to 2.11 Å, while 2 other S atoms move 0.6 to 0.7 Å."], "on_the_method": {"known_error": "This sort of defect wasn't checked systematically, but donors' levels deeper than 0.1 eV were 0.3 eV from measured ones on average, and anion vacancies' 0.5 eV."}}, "run_times": {"this_property": ["Our DFT code, r²SCAN single point (8 atoms, 4×4×4 k-mesh): 5 s on 4 vCPUs (AMD EPYC).", "Our DFT code, HSE06 single point (8 atoms, 96 k-points): 4.3 min on 16 vCPUs (AMD EPYC).", "Our DFT code, r²SCAN single point with band energies (8 atoms, 108 k-points, bands at 4 k-points): 11 s on 4 vCPUs (AMD EPYC).", "Our DFT code, r²SCAN DFPT Γ-point phonons, permittivity and Born charges with their ground state (8 atoms, 96 k-points, further k-points of its own for the field's response): 96 s on 4 vCPUs (Intel Xeon Platinum 8488C).", "pydefect, finite-size charge corrections, 32 runs: 2 to 3 s each on 4 vCPUs, summing to 70 s.", "Its runs, timed or not, include those on the perfect crystal, and the semilocal search for the defect's structures."]}}